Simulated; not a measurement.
{"material": "amorphous Zr₀.₆La₀.₄O₁.₁N₀.₄₇ on GaN", "family": "amorphous insulators on GaN and silicon carbide", "design": {"channel": "GaN", "host": "Zr", "guest": "La", "share": 0.4, "nitrogen": 0.3}, "what": "one cell of amorphous Zr₀.₆La₀.₄O₁.₁N₀.₄₇", "formula": "La15Zr23N17O43", "method": "Quenched from the melt with the learned potential PET-MAD, which also gave the vibrations, and relaxed with its cell in r²SCAN (our DFT code). The gap with vibrations is from one snapshot, so its difference from the gap at rest is noisy. A gap is at Γ. It passes over one filled level for every 20 anions, and up to as many empty ones that are spread over fewer than ten atoms. The optical permittivity is from r²SCAN in VASP.", "check_against_measurements": {"summary": "Barriers for holes were compared with 18 photoemission values from three groups, mostly of simple oxides on GaN. A change of insulator within one group's values was 0.63 eV off, against 1.03 eV for predicting no change, but among the metal oxides alone it was hardly better than predicting no change. Barriers for electrons failed the same check (1.6 eV off, no better than no change), and oxynitrides, the interface's own dipole and the other properties are unchecked.", "properties": {"barrier for holes": {"bar": "missed, with an error in a change of 0.63 eV, where 0.5 was allowed and predicting no change gives 1.03", "least_change_taken_as_resolved": "0.65 eV"}}, "failed": {"barrier for electrons": "an error in a change of 1.63 eV, against a bar of 0.50 and 1.60 for predicting no change"}}, "known_limit": "Against 12 measured cases on GaN and SiC, ten of this method's conduction edges were within about 0.8 eV, as often high as low. MgO's was about 3 eV too low, and that of an oxide of Al and Ti 1.5 eV too high. So a change in the barrier for electrons between insulators was no better than predicting none.", "caveats": ["By our own rule, a cell is partly crystallised if its cations' strongest Bragg peak is over half a perfect crystal's. Glassy ones have 0.15 to 0.4 of it, and some lie between.", "The hybrid's gaps of these glasses can miss those of real films by about 2 eV either way. Silica's is 9.9 eV against a measured 8.9 (Afanas'ev and Stesmans, 2000), and MgO's barriers on GaN are 2.3 eV for holes and 0.1 for electrons, against a measured 1.2 and 2.8 (Supardan and colleagues, 2019)."], "quench_ps": 13.8, "partly_crystallised": false, "density_g_cm3": 5.641, "optical_permittivity_zz": 5.033, "gap_ev": {"r2scan": 3.078, "hse06": 3.863, "dielectric_dependent_pbe0": 4.214, "dielectric_dependent_pbe0_with_vibrations": 3.976}, "cations": {"La": {"anions_around": 6.8, "median_bond_angstrom": 2.51}, "Zr": {"anions_around": 5.478, "median_bond_angstrom": 2.119}}, "largest_force_left_ev_angstrom": 0.035, "structure_from_learned_potential": {"lattice_angstrom": [[11.467, 0.0, 0.0], [0.0, 11.467, 0.0], [0.0, 0.0, 11.467]], "sites_fractional": [["O", 0.999, 0.2752, 0.9404], ["N", 0.7018, 0.8826, 0.1217], ["O", 0.43, 0.807, 0.2362], ["N", 0.4154, 0.6924, 0.4352], ["La", 0.3112, 0.5074, 0.7826], ["Zr", 0.6598, 0.2404, 0.8689], ["O", 0.1783, 0.5483, 0.6371], ["La", 0.7476, 0.0368, 0.5036], ["Zr", 0.2769, 0.2696, 0.0833], ["O", 0.3941, 0.7234, 0.9819], ["O", 0.7218, 0.983, 0.7054], ["La", 0.7122, 0.3657, 0.2975], ["O", 0.8616, 0.5455, 0.6574], ["O", 0.8751, 0.7236, 0.0216], ["O", 0.8867, 0.9884, 0.0028], ["La", 0.0567, 0.0751, 0.0274], ["Zr", 0.493, 0.1516, 0.351], ["O", 0.0199, 0.7094, 0.5884], ["La", 0.8106, 0.683, 0.5029], ["Zr", 0.2454, 0.7938, 0.205], ["N", 0.5453, 0.1808, 0.7388], ["O", 0.3832, 0.2369, 0.4686], ["Zr", 0.5206, 0.634, 0.5735], ["N", 0.1418, 0.2009, 0.1779], ["Zr", 0.5438, 0.8114, 0.0864], ["Zr", 0.381, 0.2043, 0.8209], ["Zr", 0.5115, 0.709, 0.8394], ["N", 0.8725, 0.2505, 0.1797], ["La", 0.2284, 0.3963, 0.497], ["O", 0.4528, 0.9664, 0.0622], ["O", 0.8657, 0.1902, 0.4429], ["Zr", 0.7781, 0.0472, 0.1335], ["O", 0.6387, 0.6816, 0.7107], ["La", 0.7367, 0.5336, 0.8144], ["Zr", 0.0293, 0.7498, 0.9444], ["Zr", 0.7867, 0.6882, 0.1648], ["Zr", 0.9975, 0.1976, 0.318], ["N", 0.8947, 0.7203, 0.3003], ["La", 0.0005, 0.9092, 0.6738], ["N", 0.3574, 0.0385, 0.7723], ["O", 0.1457, 0.5652, 0.3891], ["Zr", 0.2422, 0.0702, 0.2605], ["Zr", 0.5263, 0.1223, 0.0756], ["La", 0.8812, 0.3534, 0.569], ["Zr", 0.0036, 0.5043, 0.3162], ["N", 0.8961, 0.899, 0.4894], ["O", 0.5991, 0.0016, 0.3676], ["O", 0.5205, 0.4489, 0.2514], ["O", 0.634, 0.5153, 0.5171], ["O", 0.9278, 0.7417, 0.7957], ["O", 0.7287, 0.3433, 0.7246], ["N", 0.2151, 0.9511, 0.1301], ["N", 0.0465, 0.3506, 0.3977], ["O", 0.7364, 0.3825, 0.969], ["N", 0.1166, 0.5987, 0.889], ["Zr", 0.4927, 0.8683, 0.4147], ["La", 0.2189, 0.7166, 0.5242], ["O", 0.025, 0.3923, 0.708], ["O", 0.5199, 0.5071, 0.8351], ["Zr", 0.5361, 0.9957, 0.7266], ["O", 0.122, 0.0836, 0.3933], ["N", 0.5453, 0.8806, 0.8644], ["N", 0.6861, 0.1047, 0.9783], ["O", 0.8522, 0.4883, 0.4116], ["Zr", 0.9004, 0.3681, 0.0612], ["O", 0.2291, 0.1792, 0.9367], ["O", 0.6367, 0.6771, 0.9718], ["O", 0.1825, 0.896, 0.6098], ["O", 0.1555, 0.8274, 0.3481], ["O", 0.3688, 0.0117, 0.3791], ["O", 0.6271, 0.7777, 0.4848], ["O", 0.6047, 0.6687, 0.2021], ["O", 0.3079, 0.6108, 0.1892], ["N", 0.2704, 0.3, 0.7144], ["O", 0.6325, 0.1637, 0.2108], ["O", 0.393, 0.6919, 0.7053], ["La", 0.3082, 0.9106, 0.9212], ["Zr", 0.1049, 0.2603, 0.7894], ["O", 0.1236, 0.721, 0.0994], ["N", 0.3873, 0.1808, 0.1992], ["O", 0.4648, 0.9426, 0.5738], ["N", 0.4934, 0.2623, 0.9656], ["La", 0.2707, 0.0656, 0.574], ["O", 0.0648, 0.1219, 0.7023], ["Zr", 0.1829, 0.5517, 0.0592], ["La", 0.5176, 0.4637, 0.0341], ["Zr", 0.0236, 0.5879, 0.7155], ["La", 0.7555, 0.8804, 0.8936], ["N", 0.3059, 0.4342, 0.0103], ["O", 0.9271, 0.0169, 0.2422], ["O", 0.4054, 0.4876, 0.5841], ["O", 0.1003, 0.9, 0.8894], ["La", 0.542, 0.3389, 0.5933], ["O", 0.8181, 0.5065, 0.1655], ["O", 0.6243, 0.2405, 0.4392], ["Zr", 0.4565, 0.6132, 0.2822], ["Zr", 0.9779, 0.876, 0.3401], ["O", 0.0515, 0.4645, 0.1373]]}, "structure_after_r2scan": {"lattice_angstrom": [[11.531, 0.271, -0.166], [0.271, 11.357, -0.303], [-0.166, -0.303, 11.498]], "sites_fractional": [["O", 0.9971, 0.2773, 0.9403], ["N", 0.7039, 0.8692, 0.1236], ["O", 0.4347, 0.8056, 0.2313], ["N", 0.4058, 0.693, 0.4247], ["La", 0.3058, 0.5114, 0.7835], ["Zr", 0.6653, 0.2269, 0.869], ["O", 0.1707, 0.5483, 0.6384], ["La", 0.7548, 0.0586, 0.5146], ["Zr", 0.2815, 0.274, 0.0837], ["O", 0.4048, 0.7208, 0.9701], ["O", 0.7195, 0.9762, 0.7052], ["La", 0.7019, 0.388, 0.3218], ["O", 0.8621, 0.5593, 0.6709], ["O", 0.8779, 0.6893, 0.0182], ["O", 0.9101, 0.9432, 0.0202], ["La", 0.053, 0.0886, 0.0269], ["Zr", 0.4992, 0.1472, 0.3516], ["O", 0.02, 0.7212, 0.6013], ["La", 0.8105, 0.6977, 0.5197], ["Zr", 0.2419, 0.8007, 0.2108], ["N", 0.5457, 0.1762, 0.7365], ["O", 0.388, 0.2366, 0.4677], ["Zr", 0.5135, 0.625, 0.558], ["N", 0.1505, 0.2136, 0.1757], ["Zr", 0.5423, 0.8034, 0.0808], ["Zr", 0.3849, 0.2069, 0.8221], ["Zr", 0.5125, 0.7037, 0.8252], ["N", 0.8867, 0.2264, 0.1638], ["La", 0.2265, 0.3938, 0.4889], ["O", 0.4573, 0.9643, 0.0558], ["O", 0.8674, 0.2039, 0.4413], ["Zr", 0.7879, 0.0332, 0.1399], ["O", 0.6342, 0.6597, 0.6976], ["La", 0.7407, 0.5221, 0.8201], ["Zr", 0.019, 0.7793, 0.9641], ["Zr", 0.7862, 0.6854, 0.1593], ["Zr", 0.9967, 0.2022, 0.3211], ["N", 0.8972, 0.7111, 0.3017], ["La", 0.0044, 0.9229, 0.6859], ["N", 0.3613, 0.0405, 0.7723], ["O", 0.1438, 0.567, 0.384], ["Zr", 0.2497, 0.0817, 0.2561], ["Zr", 0.5367, 0.1159, 0.075], ["La", 0.8934, 0.3652, 0.573], ["Zr", 0.993, 0.5187, 0.3156], ["N", 0.8948, 0.9048, 0.4953], ["O", 0.6027, 0.998, 0.3948], ["O", 0.5179, 0.4455, 0.2382], ["O", 0.6186, 0.495, 0.4894], ["O", 0.9275, 0.7673, 0.807], ["O", 0.7342, 0.3316, 0.7216], ["N", 0.2135, 0.954, 0.1313], ["N", 0.0364, 0.3602, 0.3976], ["O", 0.7324, 0.3764, 0.9706], ["N", 0.1183, 0.6204, 0.8932], ["Zr", 0.4915, 0.8652, 0.4118], ["La", 0.218, 0.7156, 0.5298], ["O", 0.0262, 0.4081, 0.7296], ["O", 0.5169, 0.4957, 0.8252], ["Zr", 0.532, 0.9874, 0.7178], ["O", 0.1381, 0.1081, 0.3942], ["N", 0.544, 0.8755, 0.8507], ["N", 0.7018, 0.0906, 0.9773], ["O", 0.8505, 0.5066, 0.4259], ["Zr", 0.8956, 0.363, 0.0682], ["O", 0.2313, 0.1796, 0.9361], ["O", 0.6418, 0.672, 0.9565], ["O", 0.181, 0.9038, 0.6152], ["O", 0.1558, 0.8344, 0.356], ["O", 0.3749, 0.0131, 0.3722], ["O", 0.6196, 0.7579, 0.4773], ["O", 0.6014, 0.6528, 0.1803], ["O", 0.3064, 0.6167, 0.1754], ["N", 0.2703, 0.2991, 0.7145], ["O", 0.6429, 0.1361, 0.216], ["O", 0.389, 0.6914, 0.6951], ["La", 0.3079, 0.9151, 0.9121], ["Zr", 0.1081, 0.2679, 0.7951], ["O", 0.1113, 0.7291, 0.1143], ["N", 0.3971, 0.1793, 0.1953], ["O", 0.4466, 0.9277, 0.5715], ["N", 0.5043, 0.2555, 0.9682], ["La", 0.2676, 0.0668, 0.5691], ["O", 0.0547, 0.1387, 0.6955], ["Zr", 0.1691, 0.5554, 0.0567], ["La", 0.5188, 0.4672, 0.0259], ["Zr", 0.0243, 0.6042, 0.7278], ["La", 0.7506, 0.8749, 0.889], ["N", 0.2963, 0.4336, 0.9995], ["O", 0.9246, 0.0117, 0.2604], ["O", 0.3973, 0.4873, 0.5735], ["O", 0.1038, 0.9145, 0.8904], ["La", 0.5366, 0.3348, 0.5995], ["O", 0.8155, 0.4966, 0.1826], ["O", 0.6248, 0.2404, 0.4406], ["Zr", 0.4534, 0.614, 0.2701], ["Zr", 0.9753, 0.8677, 0.3477], ["O", 0.0429, 0.4703, 0.1361]]}, "run_times": ["r²SCAN and HSE06 on the channel's crystal in our DFT code (4 atoms): 11 s on 16 vCPUs (Intel Xeon).", "melt, quench and vibrations of the glass with PET-MAD, 6 runs (98 atoms): 1,452 to 1,570 s each on 4 vCPUs (AMD EPYC).", "r²SCAN relaxation of the glass in our DFT code, 6 runs (98 atoms): 128 to 1,403 s each on 16 vCPUs (AMD EPYC, Intel Xeon).", "levels of the glass in our DFT code, once with HSE06 and twice with dielectric-dependent PBE0, 6 runs (98 atoms): 231 to 624 s each on 16 vCPUs (AMD EPYC, Intel Xeon).", "melt and quench of the insulator on the channel with PET-MAD, 10 runs (278 atoms): 641 to 1,676 s each on 16 vCPUs (AMD EPYC, Intel Xeon).", "r²SCAN relaxation of the stack in our DFT code, 10 runs (368 atoms): 458 to 799 s each on 16 vCPUs (AMD EPYC, Intel Xeon)."]}